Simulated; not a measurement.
{"formula": "Sm2Zr2O7", "space_group": "Fd-3m", "property": "band gap", "method": {"name": "HSE06, without phonons or spin–orbit coupling", "program": "our DFT code"}, "notes": ["Real 4f levels can lie within the gap, and absorb light below it.", "The remaining notes are on the crystal's structure and ground state.", "Sm is calculated as trivalent, with its 4f electrons held in the core, so their moment and levels are left out. Its PAW file is pslibrary's, regenerated with an added f projector that was set by agreement with VASP.", "Sm's empty 4f level may really lie below the conduction band, and narrow the gap."], "caution": "The crystal's structure or ground state is in some doubt; see the notes after the results.", "structure": {"origin_choice": 2, "cell": {"a": 10.619}, "sites": [["Sm", "16c", 0, 0, 0], ["Zr", "16d", 0.5, 0.5, 0.5], ["O", "8a", 0.125, 0.125, 0.125], ["O", "48f", 0.4133, 0.125, 0.125]], "relaxed_in": "r²SCAN", "starting_structure": "a calculated one from the Materials Project"}, "values": {"band_gap_eV": 4.83, "gap_type": "indirect", "valence_top_at": "X", "conduction_bottom_at": "Γ", "least_direct_gap_eV": 4.88, "least_direct_gap_at": "Γ"}, "ground_state": {"method": "r²SCAN", "program": "our DFT code", "energy_above_hull_meV_per_atom": 0, "band_gap_eV": 3.81, "magnetic_order_without_4f_moments": "none"}, "notes_on_the_results": {"notes": ["The remaining notes are on the crystal's structure and ground state.", "Learned potentials relaxed some other structures of this formula and put them higher, and DFT didn't calculate them, so one may still be lower."], "on_the_method": {"known_error": "In our tests on crystals other than halides to which it gave 4 to 6 eV, HSE06 missed 14 measured band gaps by 0.4 eV on average, nearly always too narrow, and 28 edges of absorption by as much, either way."}}, "run_times": {"this_property": ["Our DFT code, HSE06 single point with band energies (22 atoms, 16 k-points, bands at 2 k-points): 45 s on 16 vCPUs (AMD EPYC)."]}}